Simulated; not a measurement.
{"series": "Capture at the (+4/+3) level of interstitial Ti, in several hosts", "what_changes": "the host", "about": "These values are gathered from the members' own records, and the series may have further members that aren't given here. A pair of members is compared in the methods that have both. The methods disagree on it if two put it in opposite orders, each by more than any stated margin, and it's otherwise too close to tell if one is within that margin. Signs are counted likewise. A percentage is null where the mean size is within the margin. Agreement between methods doesn't show that they're right.", "quantities": [{"quantity": "the level above the valence band, in eV", "methods_and_checks": ["DFT, in supercells of 120 to 224 sites, with the screened hybrid HSE06, r²SCAN with 1/ε∞ of exact exchange (DD-r²SCAN), the middle-range hybrid HISS and plain r²SCAN. Each has its own band edges and its own curves, along the line between the two charges' minima. A small v is a vacancy. HSE06's levels passed their lab check, missing 55 measured ones, mostly in Si, Ge and GaN, by 0.13 eV on average (10% of the gap), while HISS's and r²SCAN's failed it. HSE06's differences within a host missed by 0.14 eV, nearly their own mean size, its only three in oxides were about 0.4 eV too shallow, and no gate oxide or silicon nitride was checked."], "members": [{"member": "Ti_i in 4H-SiC", "note": "Its own record has further notes. It's outside the gap in r²SCAN.", "HSE06": 0.18, "DD-r²SCAN": 0.29, "HISS": 0.21, "r²SCAN": -0.05}, {"member": "Ti_i in wurtzite GaN", "note": "Its own record has further notes.", "HSE06": 0.7, "DD-r²SCAN": 0.85, "HISS": 0.74, "r²SCAN": 0.37}, {"member": "Ti_i in monoclinic HfO₂", "HSE06": 2.19, "DD-r²SCAN": 2.53, "HISS": 2.42, "r²SCAN": 1.63}], "agreement": {"margin": 0.03, "all methods": {"on_each_member's_sign": {"agree": 2, "disagree": 1}, "on_each_pair's_order": {"agree": 3, "disagree": 0}}, "DD-r²SCAN against HSE06": {"on_each_member's_sign": {"agree": 3, "disagree": 0}, "on_each_pair's_order": {"agree": 3, "disagree": 0}, "mean_difference": 0.2, "mean_absolute_difference_as_percent_of_the_mean_size": 19.5, "mean_absolute_difference_in_changes_between_members_as_percent_of_their_mean_size": 11.4}, "HISS against HSE06": {"on_each_member's_sign": {"agree": 3, "disagree": 0}, "on_each_pair's_order": {"agree": 3, "disagree": 0}, "mean_difference": 0.1, "mean_absolute_difference_as_percent_of_the_mean_size": 9.8, "mean_absolute_difference_in_changes_between_members_as_percent_of_their_mean_size": 10.0}, "r²SCAN against HSE06": {"on_each_member's_sign": {"agree": 2, "disagree": 1}, "on_each_pair's_order": {"agree": 3, "disagree": 0}, "mean_difference": -0.373, "mean_absolute_difference_as_percent_of_the_mean_size": 36.5, "mean_absolute_difference_in_changes_between_members_as_percent_of_their_mean_size": 16.4}}}, {"quantity": "the mean of the two charges' relaxation energies, in eV", "methods_and_checks": ["DFT, in supercells of 120 to 224 sites, with the screened hybrid HSE06, r²SCAN with 1/ε∞ of exact exchange (DD-r²SCAN), the middle-range hybrid HISS and plain r²SCAN. Each has its own band edges and its own curves, along the line between the two charges' minima. A small v is a vacancy. These missed their lab check: 20 in HSE06, mostly in GaN, were too large by 0.17 eV on average (53% of their mean), as an offset and not a factor, though changes within a host were good to 28%."], "members": [{"member": "Ti_i in 4H-SiC", "note": "Its own record has further notes.", "HSE06": 0.46, "DD-r²SCAN": 0.46, "HISS": 0.51, "r²SCAN": 0.4}, {"member": "Ti_i in wurtzite GaN", "note": "Its own record has further notes.", "HSE06": 0.71, "HISS": 0.79, "r²SCAN": 0.66}, {"member": "Ti_i in monoclinic HfO₂", "HSE06": 1.34, "HISS": 1.5, "r²SCAN": 1.19}]}, {"quantity": "the classical barrier to capturing an electron, in eV, where the level is in the gap and the curves give one under 2.5", "methods_and_checks": ["DFT, in supercells of 120 to 224 sites, with the screened hybrid HSE06, r²SCAN with 1/ε∞ of exact exchange (DD-r²SCAN), the middle-range hybrid HISS and plain r²SCAN. Each has its own band edges and its own curves, along the line between the two charges' minima. A small v is a vacancy. These missed their lab check: half of 16 in HSE06 were 0.12 to 2.3 eV where the measured activation energy is under 0.09, so a high one doesn't show that the real capture is slow."], "members": [{"member": "Ti_i in 4H-SiC", "note": "Its own record has further notes. HSE06's is over 2.5."}, {"member": "Ti_i in wurtzite GaN", "note": "Its own record has further notes. HSE06's, DD-r²SCAN's, HISS's and r²SCAN's rest on an extended curve."}, {"member": "Ti_i in monoclinic HfO₂", "note": "HSE06's and r²SCAN's rest on an extended curve."}]}, {"quantity": "the classical barrier to capturing a hole, in eV, where the level is in the gap and the curves give one under 2.5", "methods_and_checks": ["DFT, in supercells of 120 to 224 sites, with the screened hybrid HSE06, r²SCAN with 1/ε∞ of exact exchange (DD-r²SCAN), the middle-range hybrid HISS and plain r²SCAN. Each has its own band edges and its own curves, along the line between the two charges' minima. A small v is a vacancy. These missed their lab check: half of 16 in HSE06 were 0.12 to 2.3 eV where the measured activation energy is under 0.09, so a high one doesn't show that the real capture is slow."], "members": [{"member": "Ti_i in 4H-SiC", "note": "Its own record has further notes.", "HSE06": 0.04, "DD-r²SCAN": 0.02, "HISS": 0.05}, {"member": "Ti_i in wurtzite GaN", "note": "Its own record has further notes.", "HSE06": 0.0, "DD-r²SCAN": 0.01, "HISS": 0.0, "r²SCAN": 0.03}, {"member": "Ti_i in monoclinic HfO₂", "r²SCAN": 0.04}]}]}